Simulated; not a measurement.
{"formula": "TiNi8", "space_group": "I4/mmm", "property": "relaxed structure and formation energy", "method": {"name": "r²SCAN", "program": "dft", "known_error": "On magnetic metals in our tests, it missed measured formation enthalpies by 0.08 eV per atom and volumes by 2% on average. Its competing phases and elements may have used any of our builds. Put on one zero, their energies agreed within 0.13 meV per atom in nine of ten, but about one magnetic run in fifty ended in another state."}, "notes": ["A learned potential took the relaxation's first steps, and DFT finished it. No distortion of lower symmetry was looked for, except any that an order of spins or orbitals brings, so the crystal may be unstable against one.", "The hull is built from a list of measured and predicted phases of these elements, in the same method. Most of those were relaxed by a learned potential and then loosely by DFT, which in a few left the potential's cell as it was.", "In our tests the cohesive energies of 22 transition metals missed by 0.4 eV per atom on average, and a compound carries its elements' errors in proportion.", "The states at the Fermi level are averaged over about 0.1 eV.", "A label such as Ni1 counts that element's sites, in the structure's order.", "The formation energy is relative to ω-Ti (lower in r²SCAN than its usual form) and ferromagnetic fcc Ni.", "Our list of phases has no other structure of this formula, so none was compared.", "r²SCAN can give a metal moments that are too large, or that the real one lacks, and can choose the wrong order."], "structure": {"cell": {"a": 7.473, "c": 3.517}, "sites": [["Ti", "2a", 0, 0, 0], ["Ni", "8h", 0.3316, 0.3316, 0], ["Ni", "8i", 0.3354, 0, 0]], "relaxed_in": "r²SCAN", "before_relaxation": {"source": "a calculated one from the Alexandria database", "space_group": "I4/mmm", "cell": {"a": 7.549, "c": 3.552}, "sites": [["Ti", "2a", 0, 0, 0], ["Ni", "8h", 0.3315, 0.3315, 0], ["Ni", "8i", 0.335, 0, 0]]}}, "values": {"formation_energy_eV_per_atom": -0.176, "energy_above_hull_meV_per_atom": 31, "cohesive_energy_eV_per_atom": 4.83, "band_gap_eV": 0.0, "states_at_fermi_level_per_eV_per_atom": 0.81, "unenhanced_sommerfeld_coefficient_mJ_per_K2_per_mol_of_atoms": 1.9, "density_g_per_cm3": 8.75, "volume_Å3_per_atom": 10.91, "magnetic_order": "ferromagnetic", "kind_of_order_is_decided_in_this_method": true, "net_moment_μB_per_formula_unit": 3.47, "dimensions_of_bonding": 3, "is_polar": false, "nearest_neighbours_Å": {"Ni–Ni": 2.46, "Ti–Ni": 2.5}, "neighbours": {"Ti": "12 Ni (8 at 2.50 and 4 at 2.51 Å) [cuboctahedron]", "Ni1": "10 Ni at 2.46 to 2.52 Å and 2 Ti at 2.50 Å [cuboctahedron]", "Ni2": "11 Ni at 2.46 to 2.50 Å and 1 Ti at 2.51 Å [cuboctahedron]"}, "shortest_distances_of_other_pairs_Å": {"Ti–Ti": 3.52}, "lowest_mixture_of_other_formulas": [{"formula": "Ni", "share_of_atoms": 0.556}, {"formula": "TiNi3", "space_group": "P6_3/mmc", "share_of_atoms": 0.444, "formation_energy_eV_per_atom": -0.465, "structure_is_from": "the Materials Project"}], "energy_above_that_mixture_meV_per_atom": 31}, "notes_on_the_results": {"notes": ["The relaxed crystal is itself among the listed phases, one built by analogy with a form of TiPt₈."]}, "run_times": {"relaxation_and_ground_state": ["The learned potential PET-OMat, first guess at the structure, which DFT may not use (9 atoms): 8 s on 4 vCPUs (Intel Xeon).", "r²SCAN single point, 16 runs: from 5 s (9 atoms, 81 k-points, spin-polarised) to 93 s (9 atoms, 1,296 k-points, spin-polarised) on 4 vCPUs, summing to 6.7 min.", "r²SCAN single point, 2 runs (18 atoms, 648 k-points, spin-polarised): 25 to 27 s each on 16 vCPUs (Intel Xeon).", "r²SCAN relaxation, 3 runs (spin-polarised, 5 steps): from 20 s (9 atoms, 375 k-points) to 43 s (18 atoms, 192 k-points) on 4 vCPUs, summing to 99 s.", "r²SCAN single point with band energies (9 atoms, 1,296 k-points, bands at 229 k-points, spin-polarised): 17 s on 16 vCPUs (AMD EPYC).", "Together these used 52 vCPU-minutes."]}}